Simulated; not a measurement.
{"formula": "Ba3Pu2MoO9", "space_group": "P2/m", "property": "relaxed structure and formation energy", "method": {"name": "r²SCAN", "program": "dft", "known_error": "On compounds of Pa to Cm in our tests, with or without rVV10, it missed over 50 measured formation enthalpies by 0.07 to 0.08 eV per atom and 147 volumes by 2.2% on average."}, "notes": ["A learned potential took the relaxation's first steps, and DFT finished it. No distortion of lower symmetry was looked for, except any that an order of spins or orbitals brings, so the crystal may be unstable against one.", "The values with spin–orbit coupling rest on a further run, with no atom moved and the spins started along c. All the others leave it out. With Pa to Cm we haven't tested the coupling's effect on the formation energy against measurement, and it can differ much between functionals and between programs.", "The hull is built from a list of measured and predicted phases of these elements, in the same method. Most of those were relaxed by a learned potential and then loosely by DFT, which in a few left the potential's cell as it was.", "In our tests the cohesive energies of 22 transition metals missed by 0.4 eV per atom on average, and a compound carries its elements' errors in proportion.", "In our tests the cohesive energies of Th to Cm missed by up to 1 eV per atom.", "The density takes Pu's mass number as 244.", "A label such as Ba1 counts that element's sites, in the structure's order.", "The formation energy is relative to bcc Ba, distorted δ-Pu (not its usual form, antiferromagnetic in r²SCAN, unlike the real metal), bcc Mo and O₂ molecules.", "Our list of phases has no other structure of this formula, so none was compared.", "A partly filled 5f shell has several states in r²SCAN, and a calculation can end in one that is up to 0.1 eV per atom above the lowest, with another gap and another ranking of the magnetic orders. An order of the 5f electrons can distort a crystal far more here than it really does: in our tests it strained a cubic one by 3.5%.", "The moments on plutonium are the spins alone, without the orbital moment, which opposes the spin and is usually as large or larger. The real moments on plutonium, and their order, may be quite different, or they may vanish.", "Plutonium has no stable isotope, so this crystal is radioactive.", "Without a U, r²SCAN can turn an insulating oxide or halide with moments into a metal.", "r²SCAN can give a metal moments that are too large, or that the real one lacks, and can choose the wrong order."], "caution": "Some of these results are doubtful; see the notes after them.", "structure": {"cell": {"a": 7.449, "b": 6.067, "c": 10.518, "beta": 90.1}, "sites": [["Ba", "1a", 0, 0, 0], ["Ba", "1f", 0, 0.5, 0.5], ["Ba", "2m", 0.3348, 0, 0.3322], ["Ba", "2n", 0.3371, 0.5, 0.8347], ["Pu", "2m", 0.1768, 0, 0.6673], ["Pu", "2n", 0.1783, 0.5, 0.1678], ["Mo", "1d", 0.5, 0, 0], ["Mo", "1h", 0.5, 0.5, 0.5], ["O", "1b", 0, 0.5, 0], ["O", "1c", 0, 0, 0.5], ["O", "2m", 0.3241, 0, 0.8495], ["O", "2n", 0.3412, 0.5, 0.3518], ["O", "4o", 0.0104, 0.2467, 0.2542], ["O", "4o", 0.3479, 0.2659, 0.5857], ["O", "4o", 0.3556, 0.2399, 0.0877]], "relaxed_in": "r²SCAN", "before_relaxation": {"source": "a calculated one from the Alexandria database", "space_group": "P-3m1", "cell": {"a": 6.108, "c": 7.511}, "sites": [["Ba", "1a", 0, 0, 0], ["Ba", "2d", "1/3", "2/3", 0.3431], ["Pu", "2d", "1/3", "2/3", 0.8276], ["Mo", "1b", 0, 0, 0.5], ["O", "3e", 0.5, 0, 0], ["O", "6i", 0.165, 0.835, 0.664]]}}, "values": {"formation_energy_eV_per_atom": -3.063, "energy_above_hull_meV_per_atom": 44, "cohesive_energy_eV_per_atom": 5.98, "band_gap_eV": 0.0, "states_at_fermi_level_per_eV_per_atom": 0.2, "unenhanced_sommerfeld_coefficient_mJ_per_K2_per_mol_of_atoms": 0.47, "density_g_per_cm3": 7.97, "volume_Å3_per_atom": 15.84, "magnetic_order": "ferromagnetic", "kind_of_order_is_decided_in_this_method": false, "net_moment_μB_per_formula_unit": 10.0, "formation_energy_with_spin_orbit_eV_per_atom": -3.084, "band_gap_with_spin_orbit_eV": 0.0, "states_at_fermi_level_with_spin_orbit_per_eV_per_atom": 0.2, "dimensions_of_bonding": 3, "is_polar": false, "nearest_neighbours_Å": {"Mo–O": 1.95, "Pu–O": 2.18, "Ba–O": 2.89}, "neighbours": {"Ba1 and Ba4": "12 O at 2.89 to 3.16 Å [BaO₁₂ cuboctahedron]", "Ba2 and Ba3": "12 O at 2.96 to 3.18 Å [BaO₁₂ cuboctahedron]", "Pu1 and Pu2": "6 O at 2.18 to 2.28 Å [PuO₆ octahedron, angles 85 to 93°]", "Mo1": "6 O (4 at 2.03 and 2 at 2.05 Å) [MoO₆ octahedron]", "Mo2": "6 O (2 at 1.95 and 4 at 2.03 Å) [MoO₆ octahedron]", "O1, O2 and O5": "2 Pu at 2.18 to 2.21 Å (176 to 180° apart) and 4 Ba at 2.96 to 3.15 Å", "O3, O4, O6 and O7": "1 Mo at 1.95 to 2.05 Å, 1 Pu at 2.21 to 2.28 Å and 4 Ba at 2.89 to 3.18 Å"}, "shortest_distances_of_other_pairs_Å": {"Ba–Pu": 3.61, "Ba–Mo": 3.7}, "lowest_mixture_of_other_formulas": [{"formula": "BaPuO3", "space_group": "Pnma", "share_of_atoms": 0.667, "formation_energy_eV_per_atom": -3.34, "structure_is_from": "the Materials Project"}, {"formula": "BaMoO3", "space_group": "Pm-3m", "share_of_atoms": 0.333, "formation_energy_eV_per_atom": -2.642, "structure_is_from": "the Materials Project"}], "energy_above_that_mixture_meV_per_atom": 44}, "notes_on_the_results": {"notes": ["The states at the Fermi level are averaged over about 0.1 eV. Its bands overlap so little that this average may be what gives it most of them, so they and the Sommerfeld coefficient are only rough.", "The crystal's relaxation began in space group P-3m1 with 15 atoms in the primitive cell, and didn't keep that symmetry.", "Through their 12 O, Ba1 and Ba2 each share faces with 6 Ba, 6 Pu and 2 Mo, and corners with 12 Ba. Through their 12 O, Ba3 and Ba4 each share faces with 6 Ba, 5 Pu and 3 Mo, and corners with 12 Ba. Through its 6 O, each Pu shares faces with 8 Ba, and corners with 3 Pu (Pu–O–Pu 176 to 180°) and 3 Mo. Through its 6 O, each Mo shares faces with 8 Ba, and corners with 6 Pu.", "The magnetic order is undecided, since an order that lay near or below parallel spins in rougher runs has no final run on this structure.", "It has no gap, as the valence and conduction bands overlap, by at least 0.05 eV. r²SCAN puts the filled 5f levels of plutonium too high and the empty ones too low, which can close a gap, and then makes its magnetic order unreliable.", "With spin–orbit coupling it has no gap, as the valence and conduction bands, of both spins together, overlap by at least 0.08 eV. Without it there is none, as they overlap by at least 0.05 eV. The two overlaps come from different k-points, so a change in them needn't all be the coupling's."]}, "run_times": {"relaxation_and_ground_state": ["The learned potential PET-OMat, first guess at the structure, which DFT may not use (15 atoms): 9 s on 4 vCPUs (Intel Xeon).", "r²SCAN single point, 10 runs (15 atoms, spin-polarised): from 24 s to 3.6 min (both of those: 4×4×4 k-mesh, light settings) on 4 vCPUs, summing to 17 min.", "r²SCAN single point, 13 runs (spin-polarised): from 24 s (30 atoms, 50 k-points, light settings) to 7.8 min (30 atoms, 256 k-points) on 16 vCPUs, summing to 28 min.", "r²SCAN relaxation, 9 runs (spin-polarised): from 72 s (15 atoms, 144 k-points, 9 steps) to 91 min (30 atoms, 72 k-points, 17 steps) on 16 vCPUs, summing to 4.2 h.", "r²SCAN relaxation (30 atoms, 72 k-points, spin-polarised, 23 steps): 45 min on 32 vCPUs (AMD EPYC).", "r²SCAN relaxation, with its SCF unconverged, 3 runs (30 atoms, spin-polarised): from 3.9 min (45 k-points, 1 step) to 24 min (72 k-points, 8 steps) on 16 vCPUs (Intel Xeon), summing to 37 min.", "r²SCAN relaxation, unconverged (30 atoms, 72 k-points, spin-polarised, 30 steps): 3.4 h on 32 vCPUs (Intel Xeon).", "r²SCAN single point with band energies, 4 runs (30 atoms, 180 k-points, spin-polarised): from 3.2 min (bands at 17 k-points) to 9.6 min (bands at 71 k-points) on 16 vCPUs, summing to 23 min.", "r²SCAN single point with density of states (30 atoms, 48 k-points, 384-point k-mesh for the density of states, spin-polarised): 4.8 min on 16 vCPUs (Intel Xeon).", "r²SCAN+SOC single point with density of states (30 atoms, 48 k-points, 384-point k-mesh for the density of states): 64 min on 16 vCPUs (Intel Xeon).", "r²SCAN+SOC single point with band energies (30 atoms, 48 k-points, bands at 17 k-points): 23 min on 16 vCPUs (Intel Xeon).", "Together these used 250 vCPU-hours."]}}